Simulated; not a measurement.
{"material": "amorphous SiO₂/largely crystalline HfO₂ with an oxide layer of 50% Ba and 50% Mg, at 10.9×10¹⁴ cations/cm²", "family": "thinner and thicker dipole layers between amorphous silica and largely crystalline hafnia", "design": {"dopant": "Ba", "codopant": "Mg", "share": 50, "cations": 12}, "added_cations_1e14_per_cm2": {"Ba": 5.44, "Mg": 5.44}, "method": "Learned potentials made this structure. NEP89 quenched the two films, and PET-MAD relaxed them, and then, with every mass set to 25 u, melted the middle of the stack at 5000 K, held it at 3200 K for 4.5 ps, cooled it to 1400 K in 9 ps and then to 100 K, and relaxed it. r²SCAN at 500 eV (PAW, Γ point, dipole correction) then relaxed it for up to 12 steps, towards 0.12 eV/Å. Atoms tagged 0 stayed where the potentials put them, and those tagged 2 moved as one body. The undoped stacks' and crystalline oxides' values were calculated beforehand in the DFT code, with the same PAW files. A threshold shift is the vacuum step of a blank, which is the same stack with a layer of HfO₂, less this stack's. The blank's layer has as many cations as this one. What HSE06 adds to the blank is taken from a blank with eight. No cell was tested for whether bonds still join the silica to the hafnia.", "check_against_measurements": "At this dose the method failed its check. With La, Al and Y, mean shifts from the blank were 0.37 V off, where predicting no shift gives 0.29, though the three came out in the measured order. From the stack with no layer, which wasn't the check's zero, they were 0.20 V off. The measured values were interpolated or scaled from other doses, and the other elements and quantities are unchecked at this one. No measured shift was compared for Ba. Measured with Mg alone, in other stacks: −0.2 V (Ritzenthaler et al., ICICDT 2015) and −0.5 V (Sato et al., VLSI Symposium 2008), both at unknown doses.", "limits": "There is no silicon channel, gate metal or fixed charge, and the layer was put at the interface by hand. The potentials have no explicit long-range electrostatics. PET-MAD's energies favour large dipoles more than r²SCAN's do, so it probably exaggerates differences between layers. The slab's free faces can set its gap. The melt's height is fixed by an assumed volume for each oxide, which the added thickness mostly repeats.", "note": "This is one small glass. Its step scatters from glass to glass by 0.6 to 1.2 V, depending on the layer, so only the mean of many is a prediction. A state's shares are as the DFT code divides it among the atoms, and another division would give other shares.", "zero_of_the_shifts": "The blank only adds HfO₂ to HfO₂, which should shift nothing, yet its vacuum step lies 0.41 ± 0.05 V from that of the stack with no layer, for an unknown cause. So the zero of these shifts is unsure by about that much, and those from the blank were mostly more negative than the measured ones.", "threshold_shift_of_all_cells_V": {"mean": -1.386, "standard_error": 0.094, "cells": 127, "mean_from_the_stack_with_no_layer": -0.976}, "r2SCAN": {"vacuum_step_hafnia_less_silica_eV": -1.012, "slab_gap_eV": 4.085, "highest_filled_state_shares": {"Si": 0.01, "O": 0.93, "Hf": 0.04, "Ba": 0.01, "Mg": 0.0}, "lowest_empty_state_shares": {"Si": 0.0, "O": 0.39, "Hf": 0.61, "Ba": 0.0, "Mg": 0.0}, "threshold_shift_V": -0.811, "largest_force_left_eV_per_angstrom": 0.103, "dopants": {"Ba": {"effective_coordination_number": 5.49, "oxygen_bond_angstrom": 2.74, "share_of_its_oxygens_on_Si": 0.64, "share_of_its_oxygens_on_Hf": 0.39}, "Mg": {"effective_coordination_number": 4.31, "oxygen_bond_angstrom": 2.005, "share_of_its_oxygens_on_Si": 0.3, "share_of_its_oxygens_on_Hf": 0.75}}, "Si_O_Si_bridges": 43, "oxygens_on_one_Si": 11, "O_O_bonds": 0}, "structure_from_the_learned_potentials": {"cell_angstrom": [10.5, 10.5, 30.0], "elements": "Si Si Si O O O O O Si O O O O O O O O O Si O Si O O O Si O O O O O Si O Si O O Si Si O Si Si Si O O O Si O O O Si O O Si O Si Si O O O O O O O O Si O O O Si Si O Si Si Hf O O Hf Hf O Hf O O O O O O Hf O Hf O Hf Hf O O Hf Hf O O O O Hf O O Hf O O O O Hf Hf Hf O Hf O O O O O Hf O O O O O Hf O Hf Hf O Hf O O O Hf O Hf O O O O O Hf O O O Ba Ba Mg Mg O O O O O Ba O O Mg O O Mg Mg Ba O Ba O Ba Mg O", "tags": "101000110010010110110100101010110101100011110110011011010001100101011000122122212221121222221212122211121121112211112121112121221111222221211121111111111111111111111111", "positions_angstrom": [[5.039, 8.017, 11.374], [5.356, 6.507, 5.92], [3.787, 1.297, 9.488], [4.18, 5.397, 5.759], [1.628, 4.806, 5.688], [1.114, 8.47, 7.854], [3.949, 2.612, 10.455], [5.131, 6.417, 19.023], [8.049, 5.33, 6.132], [6.78, 2.412, 8.585], [1.753, 0.84, 14.922], [6.089, 2.103, 6.068], [2.906, 4.525, 7.984], [1.059, 0.081, 12.542], [0.042, 10.028, 6.056], [4.716, 4.019, 12.502], [1.328, 8.695, 14.421], [6.75, 5.894, 5.327], [3.052, 5.552, 9.249], [3.599, 8.68, 11.514], [1.043, 8.726, 6.262], [5.593, 7.935, 9.826], [2.514, 9.02, 5.703], [9.442, 9.755, 8.388], [0.758, 1.726, 9.508], [4.476, 9.098, 7.606], [4.371, 5.261, 10.174], [7.927, 3.803, 6.641], [8.994, 9.827, 12.158], [8.487, 1.21, 6.837], [0.383, 4.695, 10.609], [2.198, 1.005, 9.538], [0.017, 8.71, 9.012], [4.089, 2.116, 14.913], [3.513, 2.834, 6.047], [1.882, 10.043, 13.839], [2.548, 2.294, 14.501], [0.571, 7.324, 5.602], [4.574, 1.642, 6.42], [4.758, 7.742, 8.44], [4.063, 2.579, 12.103], [10.156, 1.03, 10.518], [4.492, 0.108, 10.325], [5.021, 1.271, 12.382], [0.358, 5.767, 6.041], [0.788, 3.232, 10.024], [0.516, 9.105, 10.48], [5.62, 6.753, 7.503], [9.351, 6.058, 8.567], [1.678, 5.595, 10.123], [9.436, 5.038, 9.806], [4.083, 9.208, 6.026], [2.617, 2.437, 12.838], [5.394, 5.101, 11.458], [9.804, 0.37, 7.26], [9.541, 7.46, 9.334], [4.896, 7.964, 5.301], [0.142, 5.61, 7.662], [4.504, 1.344, 8.024], [5.849, 9.287, 12.109], [3.801, 6.961, 16.98], [0.369, 1.413, 7.964], [4.37, 0.25, 5.602], [5.338, 6.88, 17.469], [9.456, 5.36, 5.306], [5.362, 6.634, 12.137], [3.315, 7.041, 8.607], [10.409, 10.234, 11.505], [4.383, 10.196, 12.026], [8.207, 6.273, 7.453], [3.06, 4.377, 6.36], [7.349, 2.369, 7.049], [7.76, 7.595, 15.944], [9.981, 5.139, 24.643], [6.484, 7.946, 24.698], [8.022, 10.23, 20.583], [1.235, 9.097, 24.267], [9.983, 10.389, 24.644], [8.232, 3.847, 24.272], [8.306, 1.633, 14.489], [1.233, 7.628, 22.876], [1.231, 5.103, 22.685], [2.982, 5.14, 24.638], [4.656, 3.629, 18.886], [1.111, 3.547, 18.848], [2.983, 1.264, 23.168], [2.428, 9.332, 17.383], [8.235, 9.096, 24.271], [6.48, 2.697, 24.699], [6.482, 1.26, 23.174], [1.232, 3.848, 24.266], [8.23, 2.376, 22.885], [6.467, 3.772, 20.621], [2.984, 6.514, 23.168], [8.28, 4.802, 20.601], [4.741, 10.353, 22.686], [0.796, 8.645, 19.488], [2.984, 7.95, 24.694], [4.738, 5.104, 22.687], [4.733, 3.847, 24.269], [2.95, 3.777, 20.705], [1.315, 0.952, 19.178], [1.418, 10.145, 20.614], [8.234, 7.626, 22.882], [7.261, 9.245, 15.094], [8.178, 6.011, 18.909], [8.232, 5.1, 22.688], [2.605, 7.861, 18.605], [9.87, 7.254, 18.95], [3.001, 2.335, 19.206], [4.735, 7.628, 22.88], [9.981, 1.261, 23.171], [4.807, 1.014, 18.953], [8.396, 3.461, 18.998], [8.617, 8.566, 19.731], [6.558, 6.214, 21.129], [8.232, 10.351, 22.689], [6.477, 2.398, 19.107], [6.482, 5.138, 24.645], [9.977, 0.69, 20.954], [3.232, 9.057, 20.148], [10.06, 3.644, 20.856], [1.231, 10.353, 22.684], [9.987, 2.149, 19.342], [9.986, 7.949, 24.694], [4.769, 10.324, 20.592], [4.736, 9.097, 24.269], [1.231, 2.376, 22.877], [1.268, 4.931, 20.461], [2.701, 2.096, 17.282], [6.273, 9.099, 20.496], [10.007, 6.24, 20.887], [6.484, 6.511, 23.172], [4.733, 2.378, 22.879], [9.982, 6.512, 23.17], [6.483, 10.387, 24.647], [2.984, 10.39, 24.637], [1.236, 6.268, 18.681], [2.981, 2.7, 24.692], [6.23, 8.232, 17.524], [4.72, 5.019, 20.529], [3.019, 1.013, 21.048], [9.983, 2.699, 24.696], [8.11, 0.986, 19.059], [4.764, 10.442, 16.139], [4.43, 4.046, 16.306], [7.923, 4.626, 17.397], [1.417, 0.538, 17.108], [6.442, 1.102, 21.056], [9.468, 7.581, 16.97], [9.383, 4.096, 16.199], [6.395, 5.944, 16.569], [10.477, 4.957, 12.127], [7.164, 0.879, 10.306], [1.786, 3.582, 15.144], [6.763, 2.834, 17.141], [6.842, 7.478, 19.639], [10.21, 1.659, 17.303], [8.504, 6.628, 14.397], [0.706, 3.312, 16.794], [8.144, 10.386, 13.866], [8.362, 6.973, 11.846], [3.486, 10.143, 13.46], [8.527, 3.86, 13.571], [6.943, 4.786, 11.371], [0.592, 6.422, 15.073], [8.554, 2.158, 16.327], [2.969, 6.262, 20.942]]}, "structure_after_r2SCAN": {"cell_angstrom": [10.5, 10.5, 30.0], "elements": "Si Si Si O O O O O Si O O O O O O O O O Si O Si O O O Si O O O O O Si O Si O O Si Si O Si Si Si O O O Si O O O Si O O Si O Si Si O O O O O O O O Si O O O Si Si O Si Si Hf O O Hf Hf O Hf O O O O O O Hf O Hf O Hf Hf O O Hf Hf O O O O Hf O O Hf O O O O Hf Hf Hf O Hf O O O O O Hf O O O O O Hf O Hf Hf O Hf O O O Hf O Hf O O O O O Hf O O O Ba Ba Mg Mg O O O O O Ba O O Mg O O Mg Mg Ba O Ba O Ba Mg O", "tags": "101000110010010110110100101010110101100011110110011011010001100101011000122122212221121222221212122211121121112211112121112121221111222221211121111111111111111111111111", "positions_angstrom": [[5.063, 7.948, 11.358], [5.356, 6.507, 5.92], [3.833, 1.293, 9.49], [4.18, 5.397, 5.759], [1.628, 4.806, 5.688], [1.114, 8.47, 7.854], [4.111, 2.589, 10.436], [5.652, 6.252, 18.837], [8.049, 5.33, 6.132], [6.78, 2.412, 8.585], [1.982, 0.898, 14.842], [6.089, 2.103, 6.068], [2.906, 4.525, 7.984], [1.16, 0.136, 12.5], [0.042, 10.028, 6.056], [4.919, 3.97, 12.463], [1.403, 8.757, 14.349], [6.75, 5.894, 5.327], [3.062, 5.553, 9.241], [3.636, 8.615, 11.511], [1.043, 8.726, 6.262], [5.613, 7.879, 9.811], [2.514, 9.02, 5.703], [9.442, 9.755, 8.388], [0.793, 1.757, 9.489], [4.476, 9.098, 7.606], [4.372, 5.246, 10.166], [7.927, 3.803, 6.641], [9.122, 9.782, 12.089], [8.487, 1.21, 6.837], [0.41, 4.718, 10.595], [2.238, 1.068, 9.541], [0.017, 8.71, 9.012], [4.403, 2.136, 14.676], [3.513, 2.834, 6.047], [2.015, 10.082, 13.781], [2.829, 2.306, 14.416], [0.571, 7.324, 5.602], [4.574, 1.642, 6.42], [4.758, 7.742, 8.44], [4.252, 2.533, 12.081], [10.212, 1.047, 10.508], [4.486, 0.054, 10.294], [5.208, 1.208, 12.293], [0.358, 5.767, 6.041], [0.804, 3.267, 9.98], [0.614, 9.12, 10.433], [5.62, 6.753, 7.503], [9.351, 6.058, 8.567], [1.696, 5.624, 10.118], [9.459, 5.051, 9.815], [4.083, 9.208, 6.026], [2.777, 2.424, 12.756], [5.474, 5.075, 11.377], [9.804, 0.37, 7.26], [9.542, 7.466, 9.336], [4.896, 7.964, 5.301], [0.142, 5.61, 7.662], [4.504, 1.344, 8.024], [5.915, 9.209, 12.044], [4.301, 6.917, 16.808], [0.369, 1.413, 7.964], [4.37, 0.25, 5.602], [5.822, 6.792, 17.318], [9.456, 5.36, 5.306], [5.4, 6.574, 12.127], [3.315, 7.041, 8.607], [10.526, 10.245, 11.461], [4.48, 10.152, 11.964], [8.207, 6.273, 7.453], [3.06, 4.377, 6.36], [7.349, 2.369, 7.049], [8.195, 7.567, 15.841], [10.508, 5.011, 24.448], [7.012, 7.818, 24.503], [8.542, 10.124, 20.389], [1.762, 8.969, 24.072], [10.51, 10.261, 24.449], [8.759, 3.719, 24.077], [8.669, 1.658, 14.358], [1.76, 7.499, 22.682], [1.758, 4.975, 22.49], [3.509, 5.012, 24.444], [5.156, 3.509, 18.733], [1.645, 3.469, 18.656], [3.51, 1.136, 22.974], [2.914, 9.324, 17.125], [8.762, 8.968, 24.077], [7.007, 2.569, 24.504], [7.009, 1.132, 22.979], [1.759, 3.719, 24.072], [8.758, 2.248, 22.69], [6.987, 3.664, 20.443], [3.511, 6.386, 22.974], [8.79, 4.712, 20.409], [5.268, 10.225, 22.491], [1.281, 8.592, 19.239], [3.511, 7.822, 24.499], [5.265, 4.976, 22.492], [5.26, 3.719, 24.074], [3.449, 3.658, 20.535], [1.804, 0.869, 18.989], [1.924, 10.049, 20.41], [8.761, 7.498, 22.688], [7.672, 9.223, 15.02], [8.678, 5.924, 18.716], [8.759, 4.972, 22.494], [3.056, 7.839, 18.324], [10.376, 7.158, 18.74], [3.512, 2.217, 19.04], [5.262, 7.5, 22.686], [10.508, 1.133, 22.976], [5.34, 0.891, 18.762], [8.898, 3.375, 18.804], [9.137, 8.465, 19.55], [7.094, 6.105, 20.935], [8.759, 10.223, 22.494], [6.98, 2.296, 18.938], [7.009, 5.009, 24.451], [10.496, 0.579, 20.767], [3.747, 8.974, 19.861], [10.579, 3.539, 20.665], [1.758, 10.225, 22.49], [10.485, 2.066, 19.181], [10.513, 7.821, 24.5], [5.292, 10.201, 20.4], [5.264, 8.969, 24.074], [1.758, 2.248, 22.682], [1.797, 4.852, 20.268], [3.302, 1.942, 17.109], [6.795, 8.987, 20.318], [10.525, 6.139, 20.685], [7.011, 6.383, 22.978], [5.26, 2.25, 22.684], [10.509, 6.384, 22.975], [7.01, 10.259, 24.452], [3.511, 10.262, 24.442], [1.74, 6.186, 18.484], [3.508, 2.572, 24.498], [6.73, 8.13, 17.427], [5.226, 4.896, 20.351], [3.535, 0.89, 20.845], [10.51, 2.571, 24.501], [8.626, 0.887, 18.866], [5.183, 10.505, 16.028], [4.815, 4.002, 16.19], [8.335, 4.571, 17.235], [1.861, 0.525, 16.939], [6.955, 0.991, 20.858], [9.94, 7.495, 16.777], [9.768, 4.102, 15.998], [6.849, 5.869, 16.382], [10.565, 4.966, 12.13], [7.233, 0.965, 10.373], [2.181, 3.631, 15.093], [7.208, 2.763, 16.966], [7.362, 7.374, 19.456], [10.683, 1.675, 17.135], [8.768, 6.585, 14.234], [1.037, 3.405, 16.674], [8.614, 10.375, 13.879], [8.316, 7.098, 11.822], [3.612, 10.152, 13.386], [8.549, 3.906, 13.495], [7.024, 4.832, 11.197], [0.882, 6.267, 14.61], [9.014, 2.14, 16.182], [3.492, 6.144, 20.771]]}, "run_times": ["melt and quench of 2 cells with the learned potential PET-MAD, 64 runs (168 atoms): 2,081 to 5,093 s each on 4 vCPUs (AMD EPYC, Intel Xeon).", "r²SCAN relaxation, 127 runs (168 atoms): 87 to 958 s each on 16 vCPUs (AMD EPYC, Intel Xeon).", "HSE06 single point, 4 runs (168 atoms): 447 to 773 s each on 16 vCPUs (AMD EPYC, Intel Xeon)."]}